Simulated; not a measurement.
{"formula": "BaSr2CaSe4", "space_group": "P2/m", "property": "infrared spectrum", "method": {"name": "r²SCAN+rVV10, from the harmonic vibrations at Γ and the Born charges, with the response to a field in r²SCAN", "program": "dft", "known_error": "In our tests of r²SCAN on 200 measured infrared and Raman lines of 41 crystals, half of the frequencies were within 1.6% and nine in ten within 7%, soft ones worst, but no intensity was compared with a measurement."}, "notes": ["By symmetry, the optical modes are 4Ag + 2Bg, seen in Raman spectra alone; and 5Au + 10Bu, seen in infrared spectra alone.", "Only a few kinds of bond are examined in naming a mode's motion, so it may also stretch others.", "The lines are at their harmonic, transverse frequencies. Stability away from Γ wasn't calculated. Intensities are areas, averaged over directions and for a mole of the formula as it's written. A relative one has the largest as 100, and is null where symmetry forbids the line. Brackets give the direction of the field that is absorbed. Only the main shares of the kinetic energy are given.", "The remaining notes are on the crystal's structure and ground state.", "The gap in r²SCAN+rVV10 is typically 20 to 30% too narrow, by our tests."], "caution": "Some of these results are doubtful; see the notes after them.", "structure": {"cell": {"a": 7.671, "b": 4.43, "c": 7.68, "beta": 109.43}, "sites": [["Ba", "1a", 0, 0, 0], ["Sr", "1e", 0.5, 0.5, 0], ["Sr", "1g", 0.5, 0, 0.5], ["Ca", "1f", 0, 0.5, 0.5], ["Se", "2m", 0.2462, 0, 0.737], ["Se", "2n", 0.2553, 0.5, 0.2639]], "relaxed_in": "r²SCAN+rVV10", "starting_structure": "a calculated one from the Alexandria database"}, "values": {"infrared_active_lines": 15, "strongest_line_cm-1": 133, "its_intensity_km_per_mol": 322, "total_intensity_km_per_mol": 1780, "highest_polar_longitudinal_frequency_cm-1": 219, "lines": [{"frequency_cm-1": 65, "symmetry": "Bu (⊥ b)", "relative_intensity": 2, "raman_active": false, "kinetic_energy": "Se 49%, Sr 24%, Ba 24%"}, {"frequency_cm-1": 66, "symmetry": "Au (∥ b)", "relative_intensity": 2, "raman_active": false, "kinetic_energy": "Se 48%, Sr 26%, Ba 23%"}, {"frequency_cm-1": 92, "symmetry": "Ag", "relative_intensity": null, "raman_active": true, "kinetic_energy": "Se 100%"}, {"frequency_cm-1": 94, "symmetry": "Bu (⊥ b)", "relative_intensity": 12, "raman_active": false, "kinetic_energy": "Ba 50%, Se 30%, Sr 17%"}, {"frequency_cm-1": 95, "symmetry": "Bg", "relative_intensity": null, "raman_active": true, "kinetic_energy": "Se 100%"}, {"frequency_cm-1": 100, "symmetry": "Au (∥ b)", "relative_intensity": 9, "raman_active": false, "kinetic_energy": "Sr 51%, Ba 37%"}, {"frequency_cm-1": 101, "symmetry": "Bu (⊥ b)", "relative_intensity": 6, "raman_active": false, "kinetic_energy": "Sr 69%, Ba 16%"}, {"frequency_cm-1": 103, "symmetry": "Au (∥ b)", "relative_intensity": 5, "raman_active": false, "kinetic_energy": "Sr 57%, Ca 18%, Se 16%", "motion": "stretches Sr–Se"}, {"frequency_cm-1": 109, "symmetry": "Bu (⊥ b)", "relative_intensity": 33, "raman_active": false, "kinetic_energy": "Se 50%, Sr 46%", "motion": "stretches Sr–Se"}, {"frequency_cm-1": 126, "symmetry": "Bu (⊥ b)", "relative_intensity": 94, "raman_active": false, "kinetic_energy": "Sr 43%, Se 32%, Ca 19%", "motion": "stretches Sr–Se and Ca–Se"}, {"frequency_cm-1": 131, "symmetry": "Bu (⊥ b)", "relative_intensity": 76, "raman_active": false, "kinetic_energy": "Sr 35%, Ca 34%, Se 17%", "motion": "stretches Ca–Se and Sr–Se"}, {"frequency_cm-1": 133, "symmetry": "Bg", "relative_intensity": null, "raman_active": true, "kinetic_energy": "Se 100%"}, {"frequency_cm-1": 133, "symmetry": "Au (∥ b)", "relative_intensity": 100, "raman_active": false, "kinetic_energy": "Ca 70%, Se 24%", "motion": "stretches Ca–Se"}, {"frequency_cm-1": 136, "symmetry": "Ag", "relative_intensity": null, "raman_active": true, "kinetic_energy": "Se 100%"}, {"frequency_cm-1": 137, "symmetry": "Ag", "relative_intensity": null, "raman_active": true, "kinetic_energy": "Se 100%"}, {"frequency_cm-1": 153, "symmetry": "Bu (⊥ b)", "relative_intensity": 57, "raman_active": false, "kinetic_energy": "Se 55%, Sr 20%, Ba 17%", "motion": "stretches Sr–Se"}, {"frequency_cm-1": 155, "symmetry": "Au (∥ b)", "relative_intensity": 69, "raman_active": false, "kinetic_energy": "Se 57%, Sr 34%", "motion": "stretches Sr–Se"}, {"frequency_cm-1": 161, "symmetry": "Ag", "relative_intensity": null, "raman_active": true, "kinetic_energy": "Se 100%"}, {"frequency_cm-1": 162, "symmetry": "Bu (⊥ b)", "relative_intensity": 51, "raman_active": false, "kinetic_energy": "Se 63%, Sr 24%", "motion": "stretches Sr–Se"}, {"frequency_cm-1": 178, "symmetry": "Bu (⊥ b)", "relative_intensity": 15, "raman_active": false, "kinetic_energy": "Ca 43%, Sr 43%", "motion": "stretches Ca–Se and Sr–Se"}, {"frequency_cm-1": 190, "symmetry": "Bu (⊥ b)", "relative_intensity": 22, "raman_active": false, "kinetic_energy": "Ca 66%, Sr 27%", "motion": "stretches Ca–Se"}]}, "ground_state": {"method": "r²SCAN+rVV10", "program": "dft", "energy_above_hull_meV_per_atom": 40, "magnetic_order": "none"}, "notes_on_the_results": {"notes": ["The second strongest line, at 126 cm⁻¹, is 94% as strong as the strongest, so a small error could make them change places.", "The Born charges, as means over directions and each element's atoms, are 2.53 for Ba, 2.36 for Sr, 2.38 for Ca and −2.41 for Se."]}, "run_times": {"this_property": ["r²SCAN+rVV10 finite-difference Γ-point phonons with their ground state (8 atoms, 54 k-points): 92 s on 16 vCPUs (Intel Xeon).", "r²SCAN DFPT permittivity and Born charges with their ground state (8 atoms, 54 k-points, further k-points of its own for the field's response): 23 s on 16 vCPUs (AMD EPYC).", "Together these used 31 vCPU-minutes."]}}